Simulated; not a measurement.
{"formula": "YZnPO", "space_group": "R-3m", "property": "shifts of the vibrations at Γ with pressure", "method": {"name": "harmonic modes at Γ, from force constants by perturbation theory in r²SCAN, in cells with 2% less and more volume, with the shape and atoms relaxed", "program": "The DFT code, with our own scripts for the modes and their slopes", "known_error": "In our tests on 14 insulators without moments, half of 62 measured slopes, all under 10 cm⁻¹ per GPa, were met within 0.4, and nine in ten within 1.1."}, "notes": ["A Grüneisen parameter is −d ln ν/d ln V, and a slope is that times the frequency over the bulk modulus, both at zero pressure and 0 K.", "In our tests, two codes' Grüneisen parameters differed by up to 0.15 for lines above 170 cm⁻¹, and mostly by up to 0.4 for those from 90 to 150, and none under 90 was compared. For a line near 90 cm⁻¹ that pressure softens fast, they were −5.9 and −4.4.", "Polar modes are taken at their transverse frequencies.", "The remaining notes are on the crystal's structure and ground state.", "The gap in r²SCAN is typically 20 to 30% too narrow, by our tests."], "caution": "The crystal's structure or ground state is in some doubt; see the notes after the results.", "structure": {"cell": {"a": 3.875, "c": 30.299}, "sites": [["Y", "6c", 0, 0, 0.1203], ["Zn", "6c", 0, 0, 0.3037], ["P", "6c", 0, 0, 0.3877], ["O", "6c", 0, 0, 0.1945]], "relaxed_in": "r²SCAN", "starting_structure": "a calculated one from the Materials Project"}, "values": {"highest_mode_slope_cm-1_per_GPa": 2.5, "highest_mode_gruneisen_parameter": 0.58, "least_gruneisen_parameter_of_modes_from_50_cm-1": 0.58, "modes": [{"frequency_cm-1": 86, "symmetry": "Eg", "allowed_in": "Raman", "gruneisen_parameter": 1.0, "slope_cm-1_per_GPa": 0.8, "kinetic_energy_and_motion": "Zn 62%, P 25%"}, {"frequency_cm-1": 97, "symmetry": "Eu", "allowed_in": "infrared", "gruneisen_parameter": 2.4, "slope_cm-1_per_GPa": 2.1, "kinetic_energy_and_motion": "Y 43%, Zn 42%"}, {"frequency_cm-1": 136, "symmetry": "A1g", "allowed_in": "Raman", "gruneisen_parameter": 2.7, "slope_cm-1_per_GPa": 3.4, "kinetic_energy_and_motion": "Zn 99%"}, {"frequency_cm-1": 137, "symmetry": "Eg", "allowed_in": "Raman", "gruneisen_parameter": 1.6, "slope_cm-1_per_GPa": 1.9, "kinetic_energy_and_motion": "Y 85%"}, {"frequency_cm-1": 151, "symmetry": "A2u", "allowed_in": "infrared", "gruneisen_parameter": 1.7, "slope_cm-1_per_GPa": 2.3, "kinetic_energy_and_motion": "Zn 48%, Y 42%"}, {"frequency_cm-1": 231, "symmetry": "A2u", "allowed_in": "infrared", "gruneisen_parameter": 2.83, "slope_cm-1_per_GPa": 6.0, "kinetic_energy_and_motion": "P 68%, Zn 18%; stretches Zn–P"}, {"frequency_cm-1": 233, "symmetry": "A1g", "allowed_in": "Raman", "gruneisen_parameter": 0.85, "slope_cm-1_per_GPa": 1.8, "kinetic_energy_and_motion": "Y 83%, P 15%"}, {"frequency_cm-1": 294, "symmetry": "Eu", "allowed_in": "infrared", "gruneisen_parameter": 1.53, "slope_cm-1_per_GPa": 4.1, "kinetic_energy_and_motion": "P 70%, Zn 25%; stretches Zn–P"}, {"frequency_cm-1": 305, "symmetry": "Eg", "allowed_in": "Raman", "gruneisen_parameter": 1.55, "slope_cm-1_per_GPa": 4.4, "kinetic_energy_and_motion": "P 73%, Zn 26%; stretches Zn–P"}, {"frequency_cm-1": 332, "symmetry": "A1g", "allowed_in": "Raman", "gruneisen_parameter": 1.56, "slope_cm-1_per_GPa": 4.8, "kinetic_energy_and_motion": "P 85%, Y 15%; stretches Zn–P"}, {"frequency_cm-1": 333, "symmetry": "Eu", "allowed_in": "infrared", "gruneisen_parameter": 1.95, "slope_cm-1_per_GPa": 6.0, "kinetic_energy_and_motion": "O 84%; stretches Y–O"}, {"frequency_cm-1": 399, "symmetry": "Eg", "allowed_in": "Raman", "gruneisen_parameter": 1.47, "slope_cm-1_per_GPa": 5.4, "kinetic_energy_and_motion": "O 97%; stretches Y–O"}, {"frequency_cm-1": 464, "symmetry": "A1g", "allowed_in": "Raman", "gruneisen_parameter": 0.72, "slope_cm-1_per_GPa": 3.1, "kinetic_energy_and_motion": "O 99%; stretches Y–O"}, {"frequency_cm-1": 468, "symmetry": "A2u", "allowed_in": "infrared", "gruneisen_parameter": 0.58, "slope_cm-1_per_GPa": 2.5, "kinetic_energy_and_motion": "O 80%; stretches Y–O"}], "bulk_modulus_GPa": 108, "percent_change_of_axes_for_1_percent_of_volume": {"a": 0.31, "c": 0.37}}, "ground_state": {"method": "r²SCAN", "program": "dft", "energy_above_hull_meV_per_atom": 0, "magnetic_order": "none"}, "notes_on_the_results": {"notes": ["A separate calculation of its harmonic spectrum, by frozen waves, found no imaginary mode at its own wavevectors.", "The remaining notes are on the crystal's structure and ground state.", "Learned potentials relaxed some other structures of this formula and put them higher, and DFT didn't calculate them, so one may still be lower."]}, "run_times": {"this_property": ["r²SCAN relaxation in a fixed cell, 5 runs (8 atoms, 432 k-points): from 5 s (1 step) to 9 s (3 steps) on 16 vCPUs, summing to 38 s.", "r²SCAN DFPT Γ-point phonons with their ground state, 3 runs (8 atoms, 121 k-points): 11 to 15 s each on 16 vCPUs (AMD EPYC), summing to 39 s.", "Together these used 21 vCPU-minutes."]}}